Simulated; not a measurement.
{"formula": "NdMoO4Br", "space_group": "P-1", "property": "point defect", "of": {"defect": "Gd on Nd's site", "site": ["Nd", "2i", 0.1032, 0.3577, 0.2319]}, "method": {"name": "r²SCAN supercell at one k-point, searched from several starting structures in PBEsol, corrected for its size, and set against HSE06's band edges, with the 4f electrons of Gd held in the core, as many as Gd³⁺ has", "program": "VASP 6.6.1, with our DFT code for the band edges and the permittivity, and pydefect 0.10.1 for the correction", "known_error": "This sort of defect wasn't checked systematically, but donors' levels deeper than 0.1 eV were 0.4 eV from measured ones on average, and anion vacancies' 0.6 eV; any level at which the 4f shell of Gd gains or loses an electron is missing, and so is any charge that needs one; formation energies were 0.5 eV off for Schottky and Frenkel pairs, nearly all in halides, and a like calculation of neutral oxygen vacancies was 0.8 eV off."}, "notes": ["An electron that might trap itself beside it wasn't sought. Only the nearest neighbours are listed, so longer bonds may be left out.", "The remaining notes are on the crystal's structure and ground state.", "Nd is calculated as trivalent, with its 4f electrons held in the core, so their moment and levels are left out. Its PAW file is pslibrary's, regenerated with an added f projector that was set by agreement with VASP.", "The gap in r²SCAN is usually too narrow, but the 4f levels that are left out, above all Pr's and Tb's, can really lie inside a wide gap, and make the real one narrower still."], "caution": "Some of these results are doubtful; see the notes after them.", "values": {"stable_charges": null, "transition_levels": null}, "structure": {"cell": {"a": 6.975, "b": 7.435, "c": 11.295, "alpha": 106.49, "beta": 106.85, "gamma": 92.25}, "sites": [["Nd", "2i", 0.1032, 0.3577, 0.2319], ["Nd", "2i", 0.1428, 0.1256, 0.731], ["Mo", "2i", 0.2343, 0.8191, 0.1341], ["Mo", "2i", 0.2745, 0.5895, 0.6314], ["O", "2i", 0.109, 0.021, 0.1794], ["O", "2i", 0.1246, 0.6628, 0.1994], ["O", "2i", 0.1635, 0.7932, 0.6972], ["O", "2i", 0.1761, 0.7326, 0.9652], ["O", "2i", 0.1815, 0.509, 0.4612], ["O", "2i", 0.19, 0.4295, 0.7025], ["O", "2i", 0.4629, 0.3683, 0.3218], ["O", "2i", 0.4957, 0.8685, 0.2066], ["Br", "2i", 0.2449, 0.0338, 0.4827], ["Br", "2i", 0.3056, 0.288, 0.0196]], "relaxed_in": "r²SCAN", "starting_structure": "a calculated one from the Materials Project"}, "ground_state": {"method": "r²SCAN", "program": "our DFT code", "energy_above_hull_meV_per_atom": 0, "magnetic_order_without_4f_moments": "none"}, "notes_on_the_results": {"notes": ["Charges from +2 to −2 were calculated, in a supercell of 56 atoms whose images lie 10.0 Å apart. There, at one mean-value k-point, away from Γ, VASP relaxed 18 defect structures with PBEsol, and then, with r²SCAN, the best at each charge that the defect held. A relaxation stops, often at its first step in the second functional, once it is predicted to gain under 4 meV more in the first or 8 meV in the second, and that gain is counted. One that runs out of steps may have up to 50 meV left. The size correction (after Kumagai and Oba) uses a static permittivity of 8.5 to 10.4 by axis. Of two sites it is on the one that is lowest at a charge of 0, by 0.06 eV in PBEsol. Its other charges were started only there, and on another site its levels may differ.", "The band edges are HSE06's, by our DFT code, 3.1 eV apart. Aligned by the mean electrostatic potential, HSE06's valence-band top lies 0.41 eV below r²SCAN's, and its conduction-band bottom 0.33 eV above r²SCAN's, whose gap is 2.32 eV with the supercell's settings. The 4f electrons of Nd are held in the core, so any band edge, level or trapping that they would bring is left out. Unless it is said below, a deep level stays put while those edges move, so its depth changes by that edge's shift.", "The defect's levels aren't settled, since at a charge of +2 the whole cell rearranged. Started from the same rearrangement, the perfect supercell gains nothing that matters in PBEsol, so the rearrangement is the defect's own, and reaches too far for this cell.", "The study goes on without counting those runs of the defect, so none of the numbers below is settled. As the Fermi level rises through the gap, the defect's charge goes from +1 to 0. (+1/0) lies 0.87 eV above the valence-band top and 2.20 eV below the conduction-band bottom: its hole traps itself on a pair of Br that were 3.58 Å apart. That comes from the closed shell's own orbital, counted from the band edge, which avoids the self-interaction that spreads such a carrier. This level moves with that edge, so HSE06's shift is no part of its depth. This study doesn't try the perfect crystal, which may trap a hole as deeply by itself.", "At a charge of 0, it has 7 O at 2.33 to 2.79 Å and 1 Br at 3.03 Å, where Nd had 7 O at 2.39 to 2.78 Å and 1 Br at 3.05 Å. At a charge of +1 the defect has the trapped hole. It is shared by two Br, which close from 3.58 to 3.04 Å and hold 43% of its orbital each.", "Formation energy, not settled: −0.13 eV with the Fermi level in mid-gap (−0.99 eV at the valence-band top and −0.13 eV at the conduction-band bottom), under the conditions of growth that favour the defect most, with chemical potentials, counted from the elements at 0 K, of −5.90 eV for Gd and −5.89 eV for Nd, in equilibrium with Br₂ gas at 1000 K and 1 bar, solid MoO₂ from the Materials Project and solid Gd₂MoO₆ from the Materials Project. Where the energy is below zero, the defect would form until it had moved the Fermi level. The competing phases have Nd only as trivalent, so a real phase with another valence could raise the defect's least cost.", "At a charge of +1 the defect can capture an electron from the conduction-band bottom, which frees 2.20 eV. Its luminescence isn't settled, since its levels aren't, so these numbers are only for information. The atoms then move, by 7.2 amu^½ Å in mass-weighted distance, and give 1.01 eV to phonons, so the emission peaks at 1.19 eV. Of that relaxation, 0.27 eV is the correction for the cell's size, mostly for the ions' polarisation beyond it. The motion and its forces are only those within the cell. By the forces that set off that motion, the phonons' mean energy is 24 meV, and so the Huang–Rhys factor is 43. That makes the band 0.36 eV wide at half its height in the cold, and 0.56 eV at 300 K. The two states' parabolas cross 0.35 eV up, which is the classical barrier to capture without light. Any error in HSE06's gap passes into these energies.", "At a charge of +2 at least one starting structure didn't settle, or rearranged the whole cell, and is left out. The 4f electrons of Gd are held in the core, so any band edge, level or trapping that they would bring is left out.", "These further numbers aren't settled. Another state at a charge of +2 isn't counted, since the whole cell rearranged. If it is counted, then by r²SCAN's own states, at +2 and 0, without the trapped one, (+2/0) lies 0.20 eV above the valence-band top.", "Another form of this crystal is 2 meV per atom lower, so this one may be unstable to a distortion that this supercell can't hold."]}, "run_times": {"this_property": ["Our DFT code, r²SCAN single point (28 atoms, 24 k-points): 8 s on 16 vCPUs (AMD EPYC).", "Our DFT code, HSE06 single point with band energies (28 atoms, 24 k-points, bands at 3 k-points): 5.3 min on 32 vCPUs (Intel Xeon).", "Our DFT code, r²SCAN single point with band energies (28 atoms, 48 k-points, bands at 4 k-points): 14 s on 16 vCPUs (AMD EPYC).", "Our DFT code, r²SCAN DFPT Γ-point phonons, permittivity and Born charges with their ground state (28 atoms, 36 k-points, 144-point k-mesh for the field's response in a reduced basis): 98 min on 16 vCPUs (AMD EPYC).", "pydefect, finite-size charge corrections, 21 runs: 2 to 3 s each on 4 vCPUs, summing to 46 s.", "Its runs, timed or not, include those on the perfect crystal, and any on an element, but not those behind its hull of competing phases."]}}